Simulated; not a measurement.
{"series": "Ions by the loss of X from Se(NHMe)X, in the gas", "what_changes": "the ligand X", "about": "These values are gathered from the members' own records, and the series may have further members that aren't given here. A pair of members is compared in the methods that have both. The methods disagree on it if two put it in opposite orders, each by more than any stated margin, and it's otherwise too close to tell if one is within that margin. Signs are counted likewise. A percentage is null where the mean size is within the margin. Agreement between methods doesn't show that they're right.", "quantities": [{"quantity": "the threshold at 0 K of dissociative attachment, with the electron on what is lost, in eV", "methods_and_checks": ["A threshold is the least energy that an electron has to bring for the parts at rest, with no barrier or resonance calculated, and a negative one means that the step gives out energy. Single points in PySCF, in a triple-zeta basis with diffuse functions (quadruple zeta for CCSD(T)), on ωB97X-D3(BJ) structures, with a shared spin–orbit shift and, unless the value is vertical, zero-point energy. A member may never have been made. Each ion has the lowest form that any start reached. Other isomers weren't searched for, and may lie lower. Thresholds of attachment aren't checked against measurements."], "members": [{"member": "e⁻ + SeH(NHMe) → Se(NHMe) + H⁻ (X = H)", "ωB97M-V": 1.97, "PBE0-D3(BJ)": 2.07, "r²SCAN-D4": 1.98, "B2GP-PLYP-D3(BJ)": 2.14, "CCSD(T)": 2.08}, {"member": "e⁻ + SeMe(NHMe) → Se(NHMe) + CH3⁻ (X = Me)", "ωB97M-V": 2.21, "PBE0-D3(BJ)": 2.29, "r²SCAN-D4": 2.16, "B2GP-PLYP-D3(BJ)": 2.23, "CCSD(T)": 2.24}, {"member": "e⁻ + SeCl(NHMe) → Se(NHMe) + Cl⁻ (X = Cl)", "ωB97M-V": -1.02, "PBE0-D3(BJ)": -0.92, "r²SCAN-D4": -0.97, "B2GP-PLYP-D3(BJ)": -1.02, "CCSD(T)": -0.97}, {"member": "e⁻ + Se(NHMe)2 → Se(NHMe) + NHMe⁻ (X = NHMe, methylamido)", "ωB97M-V": 1.69, "PBE0-D3(BJ)": 1.74, "r²SCAN-D4": 1.63, "B2GP-PLYP-D3(BJ)": 1.69, "CCSD(T)": 1.73}, {"member": "e⁻ + Se(NHMe)(NEtMe) → Se(NHMe) + NEtMe⁻ (X = NEtMe, ethylmethylamido)", "ωB97M-V": 1.25, "PBE0-D3(BJ)": 1.25, "r²SCAN-D4": 1.09, "B2GP-PLYP-D3(BJ)": 1.26, "CCSD(T)": 1.32}], "agreement": {"margin": 0.05, "all methods": {"on_each_member's_sign": {"agree": 5, "disagree": 0}, "on_each_pair's_order": {"agree": 10, "disagree": 0}}, "PBE0-D3(BJ) against ωB97M-V": {"on_each_member's_sign": {"agree": 5, "disagree": 0}, "on_each_pair's_order": {"agree": 10, "disagree": 0}, "mean_difference": 0.066, "mean_absolute_difference_as_percent_of_the_mean_size": 4.1, "mean_absolute_difference_in_changes_between_members_as_percent_of_their_mean_size": 3.5}, "r²SCAN-D4 against ωB97M-V": {"on_each_member's_sign": {"agree": 5, "disagree": 0}, "on_each_pair's_order": {"agree": 10, "disagree": 0}, "mean_difference": -0.042, "mean_absolute_difference_as_percent_of_the_mean_size": 4.1, "mean_absolute_difference_in_changes_between_members_as_percent_of_their_mean_size": 6.8}, "B2GP-PLYP-D3(BJ) against ωB97M-V": {"on_each_member's_sign": {"agree": 5, "disagree": 0}, "on_each_pair's_order": {"agree": 10, "disagree": 0}, "mean_difference": 0.04, "mean_absolute_difference_as_percent_of_the_mean_size": 2.5, "mean_absolute_difference_in_changes_between_members_as_percent_of_their_mean_size": 5.0}, "CCSD(T) against ωB97M-V": {"on_each_member's_sign": {"agree": 5, "disagree": 0}, "on_each_pair's_order": {"agree": 10, "disagree": 0}, "mean_difference": 0.06, "mean_absolute_difference_as_percent_of_the_mean_size": 3.7, "mean_absolute_difference_in_changes_between_members_as_percent_of_their_mean_size": 2.6}}}, {"quantity": "the threshold at 0 K of dissociative ionisation, in eV", "methods_and_checks": ["A threshold is the least energy that an electron has to bring for the parts at rest, with no barrier or resonance calculated, and a negative one means that the step gives out energy. Single points in PySCF, in a triple-zeta basis with diffuse functions (quadruple zeta for CCSD(T)), on ωB97X-D3(BJ) structures, with a shared spin–orbit shift and, unless the value is vertical, zero-point energy. A member may never have been made. Each ion has the lowest form that any start reached. Other isomers weren't searched for, and may lie lower. The check that follows covers only the members that are marked as within it. On 16 measured thresholds of dissociative ionisation (of halomethanes, three hydrides and three carbonyls), ωB97M-V is off by a mean of 0.25 eV (2.1%), which passes the limit of 3% that was set beforehand, as do its trends."], "members": [{"member": "e⁻ + SeH(NHMe) → Se(NHMe)⁺ + H + 2 e⁻ (X = H)", "ωB97M-V": 10.83, "PBE0-D3(BJ)": 10.81, "r²SCAN-D4": 10.79, "B2GP-PLYP-D3(BJ)": 10.67, "CCSD(T)": 10.75}, {"member": "e⁻ + SeMe(NHMe) → Se(NHMe)⁺ + CH3 + 2 e⁻ (X = Me)", "ωB97M-V": 10.36, "PBE0-D3(BJ)": 10.38, "r²SCAN-D4": 10.17, "B2GP-PLYP-D3(BJ)": 10.2, "CCSD(T)": 10.24}, {"member": "e⁻ + SeCl(NHMe) → Se(NHMe)⁺ + Cl + 2 e⁻ (X = Cl)", "ωB97M-V": 10.66, "PBE0-D3(BJ)": 10.76, "r²SCAN-D4": 10.73, "B2GP-PLYP-D3(BJ)": 10.51, "CCSD(T)": 10.51}, {"member": "e⁻ + Se(NHMe)2 → Se(NHMe)⁺ + NHMe + 2 e⁻ (X = NHMe, methylamido)", "ωB97M-V": 10.18, "PBE0-D3(BJ)": 10.18, "r²SCAN-D4": 10.01, "B2GP-PLYP-D3(BJ)": 10.08, "CCSD(T)": 10.12}, {"member": "e⁻ + Se(NHMe)(NEtMe) → Se(NHMe)⁺ + NEtMe + 2 e⁻ (X = NEtMe, ethylmethylamido)", "ωB97M-V": 9.91, "PBE0-D3(BJ)": 9.91, "r²SCAN-D4": 9.73, "B2GP-PLYP-D3(BJ)": 9.85, "CCSD(T)": 9.9}], "agreement": {"margin": 0.05, "all methods": {"on_each_member's_sign": {"agree": 5, "disagree": 0}, "on_each_pair's_order": {"agree": 9, "disagree": 0, "too_close_to_tell": 1}}, "PBE0-D3(BJ) against ωB97M-V": {"on_each_member's_sign": {"agree": 5, "disagree": 0}, "on_each_pair's_order": {"agree": 9, "disagree": 0, "too_close_to_tell": 1}, "mean_difference": 0.02, "mean_absolute_difference_as_percent_of_the_mean_size": 0.3, "mean_absolute_difference_in_changes_between_members_as_percent_of_their_mean_size": 11.2}, "r²SCAN-D4 against ωB97M-V": {"on_each_member's_sign": {"agree": 5, "disagree": 0}, "on_each_pair's_order": {"agree": 10, "disagree": 0}, "mean_difference": -0.102, "mean_absolute_difference_as_percent_of_the_mean_size": 1.3, "mean_absolute_difference_in_changes_between_members_as_percent_of_their_mean_size": 28.4}, "B2GP-PLYP-D3(BJ) against ωB97M-V": {"on_each_member's_sign": {"agree": 5, "disagree": 0}, "on_each_pair's_order": {"agree": 10, "disagree": 0}, "mean_difference": -0.126, "mean_absolute_difference_as_percent_of_the_mean_size": 1.2, "mean_absolute_difference_in_changes_between_members_as_percent_of_their_mean_size": 11.2}, "CCSD(T) against ωB97M-V": {"on_each_member's_sign": {"agree": 5, "disagree": 0}, "on_each_pair's_order": {"agree": 10, "disagree": 0}, "mean_difference": -0.084, "mean_absolute_difference_as_percent_of_the_mean_size": 0.8, "mean_absolute_difference_in_changes_between_members_as_percent_of_their_mean_size": 14.7}}}, {"quantity": "the threshold at 0 K of dissociative attachment, with the electron on what remains, in eV", "methods_and_checks": ["A threshold is the least energy that an electron has to bring for the parts at rest, with no barrier or resonance calculated, and a negative one means that the step gives out energy. Single points in PySCF, in a triple-zeta basis with diffuse functions (quadruple zeta for CCSD(T)), on ωB97X-D3(BJ) structures, with a shared spin–orbit shift and, unless the value is vertical, zero-point energy. A member may never have been made. Each ion has the lowest form that any start reached. Other isomers weren't searched for, and may lie lower. Thresholds of attachment aren't checked against measurements."], "members": [{"member": "e⁻ + SeH(NHMe) → Se(NHMe)⁻ + H (X = H)", "ωB97M-V": 1.4, "PBE0-D3(BJ)": 1.39, "r²SCAN-D4": 1.38, "B2GP-PLYP-D3(BJ)": 1.35, "CCSD(T)": 1.37}, {"member": "e⁻ + SeMe(NHMe) → Se(NHMe)⁻ + CH3 (X = Me)", "ωB97M-V": 0.93, "PBE0-D3(BJ)": 0.96, "r²SCAN-D4": 0.76, "B2GP-PLYP-D3(BJ)": 0.88, "CCSD(T)": 0.86}, {"member": "e⁻ + SeCl(NHMe) → Se(NHMe)⁻ + Cl (X = Cl)", "ωB97M-V": 1.23, "PBE0-D3(BJ)": 1.33, "r²SCAN-D4": 1.32, "B2GP-PLYP-D3(BJ)": 1.19, "CCSD(T)": 1.13}, {"member": "e⁻ + Se(NHMe)2 → Se(NHMe)⁻ + NHMe (X = NHMe, methylamido)", "ωB97M-V": 0.75, "PBE0-D3(BJ)": 0.75, "r²SCAN-D4": 0.6, "B2GP-PLYP-D3(BJ)": 0.75, "CCSD(T)": 0.74}, {"member": "e⁻ + Se(NHMe)(NEtMe) → Se(NHMe)⁻ + NEtMe (X = NEtMe, ethylmethylamido)", "ωB97M-V": 0.48, "PBE0-D3(BJ)": 0.48, "r²SCAN-D4": 0.32, "B2GP-PLYP-D3(BJ)": 0.53, "CCSD(T)": 0.52}], "agreement": {"margin": 0.05, "all methods": {"on_each_member's_sign": {"agree": 5, "disagree": 0}, "on_each_pair's_order": {"agree": 10, "disagree": 0}}, "PBE0-D3(BJ) against ωB97M-V": {"on_each_member's_sign": {"agree": 5, "disagree": 0}, "on_each_pair's_order": {"agree": 10, "disagree": 0}, "mean_difference": 0.024, "mean_absolute_difference_as_percent_of_the_mean_size": 2.9, "mean_absolute_difference_in_changes_between_members_as_percent_of_their_mean_size": 10.8}, "r²SCAN-D4 against ωB97M-V": {"on_each_member's_sign": {"agree": 5, "disagree": 0}, "on_each_pair's_order": {"agree": 10, "disagree": 0}, "mean_difference": -0.082, "mean_absolute_difference_as_percent_of_the_mean_size": 12.3, "mean_absolute_difference_in_changes_between_members_as_percent_of_their_mean_size": 28.4}, "B2GP-PLYP-D3(BJ) against ωB97M-V": {"on_each_member's_sign": {"agree": 5, "disagree": 0}, "on_each_pair's_order": {"agree": 10, "disagree": 0}, "mean_difference": -0.018, "mean_absolute_difference_as_percent_of_the_mean_size": 4.0, "mean_absolute_difference_in_changes_between_members_as_percent_of_their_mean_size": 10.8}, "CCSD(T) against ωB97M-V": {"on_each_member's_sign": {"agree": 5, "disagree": 0}, "on_each_pair's_order": {"agree": 10, "disagree": 0}, "mean_difference": -0.034, "mean_absolute_difference_as_percent_of_the_mean_size": 5.2, "mean_absolute_difference_in_changes_between_members_as_percent_of_their_mean_size": 14.7}}}]}